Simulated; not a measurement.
{"formula": "Li7Nb8O24", "space_group": "P1", "property": "surface energy and band edges", "of": {"face": "(0 1 1)", "terminations": ["Li4O3 (out of Li4O5), with O at 0.23 Å beneath it as cut", "2 O (out of Li4O5), with O at 0.24 Å and Nb4O3 at 0.43 Å beneath it as cut"]}, "method": {"name": "r²SCAN on a slab", "program": "dft"}, "notes": ["The cut isn't flat, but goes round some atoms.", "The slab's two sides differ, so its energy and stress are their means, and any pair of numbers is in the order of the terminations.", "The slab is bare and stoichiometric. A learned potential (PET-OMat) chose its cut.", "The remaining notes are on the crystal's structure and ground state.", "Where the moments lie on non-metals, the gap in r²SCAN can be far narrower than a hybrid functional's.", "r²SCAN can choose the wrong magnetic order, or give one to a crystal that really has none."], "caution": "Some of these results are doubtful; see the notes after them.", "values": {"mean_surface_energy_J_per_m2": null, "ionisation_energy_eV": null, "electron_affinity_eV": null}, "structure": {"cell": {"a": 7.524, "b": 9.14, "c": 13.611, "alpha": 90.1, "beta": 75.2, "gamma": 70.89}, "sites": [["Li", "1a", 0, 0, 0], ["Li", "1a", -0.0001, 0.5015, 0.4993], ["Li", "1a", 0.1276, 0.1263, 0.6286], ["Li", "1a", 0.1251, 0.6292, 0.1229], ["Li", "1a", 0.2466, 0.2593, 0.2531], ["Li", "1a", 0.2623, 0.7518, 0.7479], ["Li", "1a", 0.3673, 0.8811, 0.377], ["Li", "1a", 0.3796, 0.3793, 0.8738], ["Li", "1a", 0.4938, 0.0098, -0.0038], ["Li", "1a", 0.4925, 0.5184, 0.502], ["Li", "1a", 0.6269, 0.6227, 0.124], ["Li", "1a", 0.6116, 0.1341, 0.6318], ["Li", "1a", 0.8818, 0.3743, 0.876], ["Li", "1a", 0.8867, 0.878, 0.3785], ["Nb", "1a", 0.0046, 0.8464, 0.5741], ["Nb", "1a", 0.0076, 0.3505, 0.0737], ["Nb", "1a", 0.1353, 0.9804, 0.1966], ["Nb", "1a", 0.1344, 0.4837, 0.6989], ["Nb", "1a", 0.259, 0.1044, 0.821], ["Nb", "1a", 0.2602, 0.6051, 0.3203], ["Nb", "1a", 0.3752, 0.7324, 0.9485], ["Nb", "1a", 0.3729, 0.2353, 0.4558], ["Nb", "1a", 0.5065, 0.3577, 0.0699], ["Nb", "1a", 0.5077, 0.8552, 0.5717], ["Nb", "1a", 0.6429, 0.483, 0.696], ["Nb", "1a", 0.6274, 1.0112, 0.2071], ["Nb", "1a", 0.7582, 0.11, 0.8199], ["Nb", "1a", 0.7558, 0.6201, 0.3174], ["Nb", "1a", 0.8678, 0.2491, 0.4304], ["Nb", "1a", 0.8848, 0.7272, 0.9382], ["O", "1a", 0.0105, 0.6486, 0.6039], ["O", "1a", 0.0363, 0.6748, 0.803], ["O", "1a", 0.0537, 0.205, 0.964], ["O", "1a", 0.0765, 0.2206, 0.1721], ["O", "1a", 0.0816, 0.7471, 0.9988], ["O", "1a", 0.1122, 0.2757, 0.4042], ["O", "1a", 0.1294, 0.7828, 0.2337], ["O", "1a", 0.1414, 0.8034, 0.4328], ["O", "1a", 0.1777, 0.3294, 0.5881], ["O", "1a", 0.1963, 0.3448, 0.7964], ["O", "1a", 0.21, 0.8648, 0.6231], ["O", "1a", 0.2409, 0.3986, 0.0294], ["O", "1a", 0.2554, 0.908, 0.8588], ["O", "1a", 0.2667, 0.9303, 0.0576], ["O", "1a", 0.3027, 0.4547, 0.2145], ["O", "1a", 0.3154, 0.4721, 0.4226], ["O", "1a", 0.341, 0.9889, 0.2471], ["O", "1a", 0.3703, 0.5186, 0.6524], ["O", "1a", 0.3719, 0.0359, 0.4841], ["O", "1a", 0.3926, 0.0515, 0.6811], ["O", "1a", 0.4313, 0.5867, 0.839], ["O", "1a", 0.4313, 0.5964, 0.0491], ["O", "1a", 0.4641, 0.1166, 0.8719], ["O", "1a", 0.4914, 0.6517, 0.278], ["O", "1a", 0.5069, 0.1804, 0.3102], ["O", "1a", 0.5089, 0.1541, 0.1071], ["O", "1a", 0.5478, 0.7137, 0.4604], ["O", "1a", 0.5578, 0.7164, 0.6678], ["O", "1a", 0.5904, 0.2369, 0.4998], ["O", "1a", 0.6092, 0.7824, 0.9245], ["O", "1a", 0.622, 0.29, 0.7359], ["O", "1a", 0.6432, 0.3025, 0.931], ["O", "1a", 0.6873, 0.8239, 0.0937], ["O", "1a", 0.694, 0.8507, 0.2954], ["O", "1a", 0.7117, 0.3768, 0.1145], ["O", "1a", 0.7428, 0.8983, 0.5288], ["O", "1a", 0.7448, 0.4207, 0.3631], ["O", "1a", 0.7743, 0.4232, 0.5575], ["O", "1a", 0.8056, 0.9805, 0.7012], ["O", "1a", 0.8178, 0.9716, 0.9174], ["O", "1a", 0.8447, 0.4831, 0.7504], ["O", "1a", 0.8727, 0.0206, 0.1511], ["O", "1a", 0.8875, 0.5331, 0.9783], ["O", "1a", 0.8936, 0.5542, 0.1806], ["O", "1a", 0.9303, 0.0772, 0.3394], ["O", "1a", 0.9586, 0.098, 0.5412], ["O", "1a", 0.961, 0.6185, 0.3721], ["O", "1a", 0.9943, 0.1523, 0.7807]], "relaxed_in": "r²SCAN", "starting_structure": "a calculated one from the Materials Project", "slab": {"atoms": 234, "thickness_A": 20.7, "surface_cell": {"a": 7.52, "b": 16.41, "gamma": 91.7}}}, "ground_state": {"method": "r²SCAN", "program": "dft", "energy_above_hull_meV_per_atom": 41, "magnetic_order": "ferromagnetic", "kind_of_order_is_decided_in_this_method": false}, "notes_on_the_results": {"notes": ["As cut, the slab has an electric field inside, from a polar cut or from charge that passes between its sides, and it wasn't relaxed. Another termination of this face needn't have one. Such a field tilts a slab's levels, and makes its energy depend on its thickness. So its figures are unreliable, and none is given as a value.", "The cut breaks 14.6 Li–O (2.02 to 2.43 Å) and 9.7 Nb–O (1.88 to 2.24 Å) bonds per nm², besides 0.8 Li–O (2.50 Å) contacts, for the two new faces together.", "The remaining notes are on the crystal's structure and ground state.", "The magnetic order is undecided, since the lowest states are too close to rank with confidence."], "on_the_method": {"known_error": "None applies, since it gives no value."}}, "run_times": {"this_property": ["The learned potential PET-OMat, first guess at the structure, which DFT may not use (78 atoms): 40 s on 4 vCPUs (AMD EPYC).", "The learned potential PET-OMat, screening and relaxations of candidate slabs, 9 runs: from 9 s (at most 96 atoms) to 25 min (at most 200 atoms, 12 faces) on 16 vCPUs, summing to 59 min.", "r²SCAN single point, 23 runs (spin-polarised): from 41 s (78 atoms, 6 k-points, cell with vacuum) to 15 min (234 atoms, 6 k-points, cell with vacuum) on 16 vCPUs, summing to 2.3 h.", "r²SCAN single point, 16 runs (spin-polarised): from 6.0 min (78 atoms, 256 k-points) to 71 min (234 atoms, 32 k-points, cell with vacuum) on 32 vCPUs, summing to 8.0 h.", "r²SCAN relaxation in a fixed cell, 7 runs (spin-polarised, cell with vacuum): from 2.3 min (78 atoms, 6 k-points, 11 steps) to 45 min (234 atoms, 6 k-points, 34 steps) on 16 vCPUs, summing to 97 min.", "r²SCAN relaxation in a fixed cell (234 atoms, 15 k-points, spin-polarised, cell with vacuum, 26 steps): 81 min on 32 vCPUs (Intel Xeon).", "r²SCAN single point with band energies, 2 runs (spin-polarised): 41 s (78 atoms, 12 k-points, bands at 1 k-point) and 9.4 min (156 atoms, 16 k-points, bands at 17 k-points, cell with vacuum) on 16 vCPUs (AMD EPYC).", "r²SCAN single point with band energies (156 atoms, 48 k-points, bands at 17 k-points, spin-polarised, cell with vacuum): 22 min on 32 vCPUs (Intel Xeon).", "HSE06 single point with band energies (78 atoms, 6 k-points, bands at 1 k-point, spin-polarised): 1.8 min on 32 vCPUs (AMD EPYC).", "HSE06 single point, 2 runs (78 atoms, spin-polarised, cell with vacuum): 6.8 min (9 k-points) and 13 min (6 k-points) on 16 vCPUs.", "HSE06 single point (156 atoms, 6 k-points, spin-polarised, cell with vacuum): 38 min on 32 vCPUs (Intel Xeon).", "Together these used 420 vCPU-hours.", "These runs were for 9 cuts of its faces together."]}}